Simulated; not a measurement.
{"title": "The residual resistivity of HfN (rock salt) with Al on sites of Hf, 2.9 for each 100 of all its sites, which is 6% of its Hf sites", "composition, at.%": {"Hf": 47.1, "N": 50.0, "Al": 2.9}, "the perfect crystal": "HfN (rock salt), Fm-3m (225)", "series": ["The residual resistivity of HfN (rock salt) with Al on sites of Hf", "The residual resistivity of HfN (rock salt) with defects, about 3 for each 100 of all the crystal's sites", "The residual resistivity of nitrides with Al on sites of the other element, about 3 for each 100 of all the crystal's sites"], "method": "The Kubo–Greenwood formula, summed by our own script on the levels and velocities of plane-wave PAW DFT in VASP 6.6.1, in r²SCAN, PBEsol and LDA, all on structures that PBEsol relaxed at 520 eV on 2×2×2 k-points. Each method has one self-consistent run on each cell, on 8 other inequivalent k-points, at 400 eV, with a Gaussian smearing of 0.1 eV and the PBE PAW datasets N, Al and Hf_pv. The runs have no spin, and no moments were tried. A periodic cell conducts perfectly by itself, so each one's conductivity, as a mean over directions, was summed with an added scattering rate η of 0.1 to 0.5 eV (a Lorentzian's half width), and fitted to 1/(ρ + aη) + cη. The result is the cells' mean ρ, and the extrapolation is our own. The atoms are at rest, so it leaves out phonons, as well as grain boundaries, surfaces, spin–orbit coupling and localisation beyond the cell.", "structures found by": "Three supercells of different shapes each had 104 Hf and 104 N sites. In each, 6 random Hf atoms were replaced by Al. Each cell was shaken and relaxed on the learned potential PET-MAD, and PBEsol then relaxed its atoms and its cell. The disorder is frozen in, and wasn't annealed. We didn't calculate whether the crystal would hold so much, or would hold it in this form, so a real film may instead have other defects, clusters or a second phase.", "our tests": "We compared about 680 of our results with about 3 defects for each 100 sites, in PBEsol, with the dilute limit by another method and program, which they needn't match exactly. In hosts with ample carriers, about 530 defects with no spin gave a median of 0.99 times that limit, with four fifths between 0.78 and 1.22 times, and all between 0.3 and 2.5. Another 70 weak scatterers, whose limit is under 5 µΩ·cm, gave 0.8 to 2.3 times, and 34 that were run with spin 0.2 to 1.9. In semimetals and other hosts with few carriers, 46 gave 0.1 to 3.3 times. That leaves out the cases that we call unresolved and ten whose guests lay in another place, and no larger amount was compared. The functionals share these errors, so their spread is no bound on them.", "lab check": "This method narrowly passed its lab check on crystals. r²SCAN (or PBEsol, for three with moments) was off by a factor of 1.32 on average, where our limit for passing is 1.35, against the measured residual resistivities of 21 crystals with 2 to 26% of vacancies or solutes. It gave 0.6 to 1.3 times the measured value, but 3.5 times for one nitride whose perfect crystal is unstable. It put in the right order all ten pairs that differ only in amount, and whose measured values differ by over 20%. None had interstitials or exchanged atoms, and none was of NiAl, TiN, Ru, Mo, Rh or Ir.", "results": {"r²SCAN": {"the residual resistivity, in µΩ·cm": 12.0, "the same from each cell alone, µΩ·cm": [14.5, 11.3, 10.2], "the same from η of 0.2 to 0.6 eV, µΩ·cm": 13.8, "the same for the perfect crystal, which should give zero, µΩ·cm": 0.1, "states at the Fermi level, per eV and atom": 0.29, "the perfect crystal's states there": 0.28}, "PBEsol": {"the residual resistivity, in µΩ·cm": 11.4, "the same from each cell alone, µΩ·cm": [13.8, 10.5, 9.9], "the same from η of 0.2 to 0.6 eV, µΩ·cm": 13.0, "the same for the perfect crystal, which should give zero, µΩ·cm": 0.1, "states at the Fermi level, per eV and atom": 0.3, "the perfect crystal's states there": 0.29}, "LDA": {"the residual resistivity, in µΩ·cm": 11.3, "the same from each cell alone, µΩ·cm": [13.8, 10.4, 9.8], "the same from η of 0.2 to 0.6 eV, µΩ·cm": 13.0, "the same for the perfect crystal, which should give zero, µΩ·cm": 0.1, "states at the Fermi level, per eV and atom": 0.3, "the perfect crystal's states there": 0.29}}, "the methods' range, as % of their mean": 6, "the resistivity over the number of defects for each 100 of all the sites, µΩ·cm": {"r²SCAN": 4.2, "PBEsol": 4.0, "LDA": 3.9}, "each element's rough share of the states at the Fermi level within the atoms' spheres, in r²SCAN, %": {"Hf": 82, "N": 17, "Al": 0}, "the relaxed cells, in PBEsol": {"density, g/cm³": 13.6, "the perfect crystal's density, g/cm³": 14.1, "swelling over the perfect crystal with as many sites, % by volume (unsure by 0.5 points or more)": -1.2, "the largest principal strain of any cell against the perfect crystal, at equal volumes, % (unsure by up to 2 points)": 0.2, "rms move of the atoms from their sites, Å": 0.05, "shortest and typical distance from an atom of the first element to the nearest of the second, Å": {"Al–Al": [3.04, 4.77], "Al–Hf": [3.11, 3.14], "Al–N": [2.07, 2.1], "Hf–Hf": [3.13, 3.15], "Hf–N": [2.21, 2.23], "N–N": [2.87, 3.15]}}, "the first cell": {"vectors, Å": [[6.709, -8.945, 6.717], [-11.169, -6.694, 0.008], [4.478, -6.699, -11.188]], "atoms, Å": [["N", -2.22, -17.87, -4.59], ["N", -2.23, -8.93, -8.94], ["N", 6.72, -15.64, -2.1], ["N", 8.95, -13.41, -2.23], ["N", 0.01, -17.74, -2.23], ["N", 2.25, -11.16, -6.7], ["N", 4.48, -8.93, -6.71], ["N", -4.46, -13.4, -6.83], ["N", 0.01, -15.64, -4.35], ["N", 2.25, -13.41, -4.46], ["N", 4.49, -11.17, -4.47], ["N", -4.45, -15.63, -4.46], ["N", 2.12, -15.64, -2.23], ["N", 4.48, -13.41, -2.23], ["N", 6.72, -11.17, -2.23], ["N", -2.1, -15.65, -2.23], ["N", -4.46, -8.92, -6.72], ["N", 4.61, -15.65, 0.01], ["N", 6.72, -13.54, 0.0], ["N", -2.22, -17.87, 0.0], ["N", -2.23, -11.18, -6.71], ["N", 0.02, -8.81, -6.71], ["N", 2.11, -6.7, -6.71], ["N", -6.69, -11.17, -6.72], ["N", -2.23, -13.41, -4.46], ["N", 0.02, -11.17, -4.47], ["N", 2.25, -8.93, -4.35], ["N", 4.48, -6.71, -4.47], ["N", -4.46, -11.17, -4.47], ["N", 0.02, -13.54, -2.23], ["N", 2.25, -11.05, -2.23], ["N", 4.37, -8.94, -2.23], ["N", -4.46, -13.41, -2.23], ["N", 0.02, -15.64, -0.12], ["N", 2.24, -13.41, 0.0], ["N", 4.49, -11.18, 0.0], ["N", -4.46, -15.65, 0.0], ["N", -4.46, -6.7, -4.48], ["N", 4.48, -13.4, 2.24], ["N", 6.71, -11.18, 2.24], ["N", -2.23, -15.64, 2.26], ["N", -2.22, -8.94, -4.47], ["N", 0.01, -6.7, -4.6], ["N", 2.23, -4.47, -4.48], ["N", -6.69, -8.93, -4.48], ["N", -2.21, -11.16, -2.23], ["N", 0.14, -8.94, -2.24], ["N", 2.24, -6.83, -2.24], ["N", -6.7, -11.17, -2.22], ["N", -2.22, -13.41, 0.01], ["N", 0.01, -11.17, 0.0], ["N", 2.25, -8.94, -0.13], ["N", 4.48, -6.7, 0.0], ["N", -4.46, -11.18, 0.01], ["N", 0.0, -13.41, 2.25], ["N", 2.23, -11.16, 2.24], ["N", 4.48, -8.93, 2.26], ["N", -4.47, -13.4, 2.38], ["N", -6.71, -6.7, -2.24], ["N", 2.22, -13.41, 4.48], ["N", 4.47, -11.16, 4.49], ["N", -4.47, -15.5, 4.49], ["N", -4.45, -8.93, -2.23], ["N", -2.23, -6.7, -2.24], ["N", 0.0, -4.46, -2.24], ["N", -8.94, -8.93, -2.23], ["N", -2.23, -8.94, 0.0], ["N", 0.0, -6.7, -0.01], ["N", 2.24, -4.46, 0.0], ["N", -6.7, -8.94, 0.01], ["N", -2.24, -11.17, 2.26], ["N", 0.0, -8.93, 2.24], ["N", 2.24, -6.69, 2.25], ["N", -6.7, -11.17, 2.38], ["N", -2.38, -13.4, 4.49], ["N", -0.01, -11.18, 4.48], ["N", 2.24, -8.93, 4.48], ["N", 4.58, -6.6, 4.48], ["N", -0.09, -17.96, -6.7], ["N", -6.71, -4.46, 0.0], ["N", 6.71, -17.87, -4.46], ["N", 8.95, -15.63, -4.47], ["N", 0.01, -20.1, -4.59], ["N", -4.47, -6.7, 0.01], ["N", -2.24, -4.46, 0.01], ["N", 0.01, -2.22, 0.0], ["N", -8.94, -6.69, 0.13], ["N", -4.47, -8.94, 2.26], ["N", -2.24, -6.7, 2.24], ["N", 0.01, -4.46, 2.25], ["N", -4.46, -15.5, -8.94], ["N", 2.23, -15.64, -6.7], ["N", 4.49, -13.39, -6.71], ["N", 6.86, -11.17, -6.71], ["N", -2.21, -15.77, -6.7], ["N", 2.24, -17.87, -4.47], ["N", 4.49, -15.64, -4.47], ["N", 6.72, -13.41, -4.48], ["N", -2.36, -13.4, -8.94], ["N", 0.01, -11.17, -8.93], ["N", 2.24, -8.92, -8.93], ["N", -6.56, -13.38, -8.94], ["N", -4.47, -11.29, -8.94], ["N", 0.01, -13.41, -6.71], ["Al", -2.18, -17.9, -6.7], ["Al", -4.46, -13.4, -8.94], ["Al", 0.01, -15.64, -2.23], ["Al", 0.01, -6.7, -6.71], ["Al", 2.25, -8.94, -2.23], ["Al", -4.5, -13.37, 4.49], ["Hf", 6.72, -13.39, -6.71], ["Hf", 2.24, -20.1, -4.46], ["Hf", 4.47, -17.87, -4.46], ["Hf", 6.72, -15.64, -4.47], ["Hf", 8.96, -13.41, -4.46], ["Hf", 0.0, -13.41, -8.94], ["Hf", 2.25, -11.15, -8.94], ["Hf", 4.48, -8.92, -8.94], ["Hf", 0.0, -15.63, -6.7], ["Hf", 2.24, -13.4, -6.7], ["Hf", 4.48, -11.15, -6.71], ["Hf", 0.01, -17.88, -4.45], ["Hf", 2.24, -15.65, -4.46], ["Hf", 4.49, -13.4, -4.46], ["Hf", 6.73, -11.17, -4.47], ["Hf", 0.01, -20.1, -2.24], ["Hf", 2.24, -17.87, -2.24], ["Hf", 4.48, -15.64, -2.23], ["Hf", 6.72, -13.4, -2.24], ["Hf", -2.24, -11.16, -8.95], ["Hf", 0.01, -8.93, -8.94], ["Hf", 2.24, -6.69, -8.95], ["Hf", -4.45, -15.64, -6.69], ["Hf", -2.22, -13.4, -6.7], ["Hf", 0.01, -11.18, -6.7], ["Hf", 2.25, -8.93, -6.71], ["Hf", 4.48, -6.7, -6.71], ["Hf", -2.22, -15.64, -4.47], ["Hf", 0.01, -13.4, -4.47], ["Hf", 2.25, -11.17, -4.46], ["Hf", 4.49, -8.94, -4.48], ["Hf", -2.21, -17.88, -2.23], ["Hf", 2.25, -13.42, -2.23], ["Hf", 4.48, -11.18, -2.24], ["Hf", 0.01, -17.88, -0.01], ["Hf", 2.25, -15.64, 0.0], ["Hf", 4.47, -13.42, 0.0], ["Hf", 6.72, -11.17, 0.01], ["Hf", -4.46, -11.17, -6.72], ["Hf", -2.22, -8.94, -6.71], ["Hf", 2.25, -4.47, -6.72], ["Hf", -4.46, -13.41, -4.47], ["Hf", -2.22, -11.17, -4.48], ["Hf", 0.01, -8.94, -4.47], ["Hf", 2.25, -6.7, -4.48], ["Hf", -4.45, -15.64, -2.23], ["Hf", -2.22, -13.41, -2.24], ["Hf", 0.02, -11.16, -2.24], ["Hf", 4.48, -6.71, -2.24], ["Hf", -2.23, -15.64, 0.01], ["Hf", 0.02, -13.4, 0.0], ["Hf", 2.25, -11.18, 0.0], ["Hf", 4.48, -8.94, 0.01], ["Hf", -2.22, -17.88, 2.25], ["Hf", 0.01, -15.64, 2.25], ["Hf", 2.24, -13.41, 2.23], ["Hf", 4.47, -11.16, 2.24], ["Hf", -6.7, -11.17, -4.48], ["Hf", -4.45, -8.93, -4.48], ["Hf", -2.22, -6.7, -4.48], ["Hf", 0.01, -4.47, -4.48], ["Hf", -4.45, -11.18, -2.22], ["Hf", -2.21, -8.93, -2.24], ["Hf", 0.01, -6.71, -2.24], ["Hf", 2.23, -4.46, -2.23], ["Hf", -4.46, -13.41, 0.02], ["Hf", -2.23, -11.18, 0.01], ["Hf", 0.01, -8.94, 0.0], ["Hf", 2.25, -6.69, 0.01], ["Hf", -4.46, -15.63, 2.25], ["Hf", -2.24, -13.4, 2.25], ["Hf", 0.0, -11.17, 2.23], ["Hf", 2.24, -8.92, 2.24], ["Hf", 4.47, -6.7, 2.23], ["Hf", -2.24, -15.63, 4.48], ["Hf", -0.01, -13.41, 4.49], ["Hf", 2.24, -11.17, 4.49], ["Hf", 4.48, -8.94, 4.48], ["Hf", -6.71, -8.93, -2.23], ["Hf", -4.47, -6.7, -2.24], ["Hf", -2.23, -4.46, -2.24], ["Hf", 0.0, -2.23, -2.24], ["Hf", -6.7, -11.17, 0.02], ["Hf", -4.47, -8.94, 0.02], ["Hf", -2.23, -6.7, 0.0], ["Hf", 0.01, -4.46, 0.0], ["Hf", -4.47, -11.16, 2.25], ["Hf", -2.24, -8.94, 2.25], ["Hf", 0.02, -6.7, 2.23], ["Hf", 2.25, -4.48, 2.24], ["Hf", -2.24, -11.18, 4.5], ["Hf", 0.0, -8.94, 4.49], ["Hf", -8.93, -8.93, 0.01], ["Hf", -6.71, -6.7, 0.01], ["Hf", -4.48, -4.46, 0.01], ["Hf", -2.24, -2.21, 0.01], ["Hf", 0.01, -22.32, -4.45], ["Hf", -6.7, -8.94, 2.26]]}, "run_times": ["relaxations with the learned potential PET-MAD, and not DFT, 4 runs (208 atoms): 17 to 32 s each on 4 vCPUs (AMD EPYC, Intel Xeon).", "PBEsol relaxation, in VASP, 4 runs (208 atoms): 1,002 to 10,405 s each on 32 vCPUs (AMD EPYC, Intel Xeon).", "r²SCAN single point with optical matrix elements, in VASP, 6 runs (208 atoms): 1,180 to 2,294 s each on 32 vCPUs (AMD EPYC, Intel Xeon).", "PBEsol single point with optical matrix elements, in VASP, 6 runs (208 atoms): 1,221 to 2,304 s each on 32 vCPUs (AMD EPYC, Intel Xeon).", "LDA single point with optical matrix elements, in VASP, 6 runs (208 atoms): 1,094 to 2,125 s each on 32 vCPUs (AMD EPYC, Intel Xeon)."]}